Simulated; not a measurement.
{"step": "SiHF3* → SiHF2* + F*", "face": "IrSi(011)", "about": "Part of a network of reactions for the thermal atomic layer deposition of IrSi on itself. The slab was cut from the crystal at rev-vdW-DF2's lattice (a = 5.556, b = 3.295, c = 6.265 Å), and is 7.4 Å thick, with its lowest 50% of atoms held and Si outermost. In rev-vdW-DF2 it had the lowest surface energy, by only 1 to 3%, of 38 endings of 9 low-index faces that aren't polar, each in its smallest cell, at chemical potentials midway between those of the film's equilibria with its two neighbouring solids. In rev-vdW-DF2's tests of this slab with Cl, CO and an adatom, a finer k-mesh than the energies' moved an energy of adsorption by up to 0.03 eV (1.6%), and more held layers by 0.07 eV (4.1%), where the percentages are of those energies' mean size.", "method": "Plane-wave PAW DFT in our DFT code. rev-vdW-DF2 made the structures and vibrations, from starts that learned potentials proposed, and r²SCAN+rVV10, optB88-vdW and RPBE are single points on those structures. optB88-vdW is close kin to rev-vdW-DF2, so their agreement shows little, and RPBE has no dispersion, so it binds large fragments too weakly. A star marks what is adsorbed. Each fragment is alone in its cell on a clean face, where a film that grows is crowded and rough. Energies are electronic, with no zero-point energy unless they say so. The slab is Ir48Si48, with its lowest 48 atoms held, in a cell of 1.57 nm² by 25 Å, with a dipole correction. Its k-mesh is 2×2 shifted for structures and 2×2 shifted for energies, which are extrapolated from a Gaussian smearing of 0.2 eV. Each energy had a search for lower electronic states. rev-vdW-DF2's also tested for a magnet, and the other methods have spin only where it found one. Wavenumbers are with the slab held still, so by the reduced mass the stretch of a bond to one of its atoms is too low, by up to about half where that atom is much the lighter. Reactants and products are each at their lowest found, and apart, from runs that aren't among those timed here. For a metal complex that any cycle doses, a whole silane, H2, O2, O3 and N2O, that is only among the forms in which it lands from the gas. Free molecules and solids were relaxed in rev-vdW-DF2 too, in cells and meshes of their own, and each method has one cutoff for them and the slab. Atoms count as bonded within 1.22 times the sum of their covalent radii plus 0.1 Å, and hollows of different stacking aren't told apart.", "search": "The learned potential PET-MAD began 18 scans and 40 guesses with the bonds half made, and refined the lowest, which it also tried at 24 other places. Another learned potential climbed from 32 copies of the lowest tops. DFT tried 2 of the lowest paths, and a lower one may exist. Moves between sites and conformers are taken to be faster than the step. One calculator jumped between all these structures, which is the likely cause of any warning on its trajectory's energy.", "known_errors": ["Against 15 barriers of small molecules on Ru, Rh, Ir and NiAl, derived from measurements (three are those of functionals that match molecular beams, one of them RPBE), the mean absolute error was 0.41 eV (46% of the mean size) in rev-vdW-DF2, 0.50 (55%) in r²SCAN+rVV10, 0.35 (39%) in optB88-vdW and 0.16 (18%) in RPBE. On average rev-vdW-DF2 put the 7 from the gas 0.56 eV (77%) too low, the 5 splittings on the surface 0.29 eV (31%) too low and the 3 recombinations 0.28 eV (22%) too high. In rev-vdW-DF2, 29 differences between them of over 0.2 eV (0.87 on average) were 58% off, and 86% had the right sign. So rev-vdW-DF2 missed our pass mark (0.2 eV and 25%, with differences under 50% off and 85% right in sign). RPBE met it. Trends between faces are barely tested. No measured case had a halogen, a precursor or a large ligand, or was on Mo or a silicide.", "A random 162 steps were searched again on PET-MAD alone, about three times as hard and from another seed. In rev-vdW-DF2 its top was over 0.1 eV lower (about 14% of a typical barrier) in 24, and that much higher in 11. Only 10 of the lower ones were converged saddles that lead to the products, and those were at most 0.5 eV lower.", "As a test of the program alone, VASP made r²SCAN+rVV10 single points on the same structures for 1099 steps of smaller fragments without spin. Its barriers differed from our DFT code's by a mean 0.004 eV (0.6% of their mean size), and by at most 0.03."], "outcome": "On the lowest proposed path DFT couldn't converge this step's saddle, so the barrier is only an estimate, which may be too high or too low. The top is no stationary point: DFT relaxed it with its reacting coordinates held where PET-MAD's path was highest, and with springs on any other bond within the adsorbate that was about to part. Its distances from the slab were held too, as a first relaxation slid away from that point or was otherwise unsound. ", "reaction_energy_eV": {"rev-vdW-DF2": -1.46, "r²SCAN+rVV10": -1.77, "optB88-vdW": -1.29, "RPBE": -1.2, "range": "0.57 eV, 40% of their mean size (0.48 eV without RPBE)", "signs": "agree"}, "in_rev-vdW-DF2": {"apart": {"SiHF3*": "no bond to the slab", "F*": "F to 1 Si", "SiHF2*": "Si to 2 Ir; H to 1 Ir"}, "at_the_top": {"bonds_to_the_slab_Å": {"H3–Ir(s)": [1.93]}, "own_bonds_Å": {"F1–Si2": 1.59, "Si2–H3": 1.51, "Si2–F4": 1.59, "Si2–F5": 1.58}, "bader_charge_e": -0.06, "bader_charges_e": {"F1": -0.86, "Si2": 3.11, "H3": -0.61, "F4": -0.84, "F5": -0.86}, "work_function_eV": {"clean": 4.95, "with_it": 5.06}, "d_band_centre_of_the_bonded_atoms_when_clean_eV": -2.14, "largest_move_of_a_slab_atom_Å": 0.14, "wavenumbers_cm-1": "35i 26 36 50 74 126 275 298 372 636 772 913 929 954 1931", "structure_Å": "F1 0.00 0.00 2.55; Si2 -0.69 1.42 2.40; H3 -1.72 1.37 1.29; F4 -1.57 1.68 3.69; F5 0.43 2.54 2.39; Ir(s) -1.80 2.18 -0.46"}}, "notes": ["SiHF3* is taken as it lands from the gas, with no full bond from its Si to the slab. A form with one may be much lower, and may be the one in which it lands on another face.", "Past the top further bonds part, to give SiF2* + F* + H*, so the path doesn't end at the equation's products, and any backward rate follows only from detailed balance.", "In RPBE the reactant lies above the free molecule at this structure, so that method's rates here mean little."], "run_times": ["a search for a fragment's poses with the learned potential PET-MAD (101 atoms): 387 s on 16 vCPUs (AMD EPYC).", "a search for a step's saddles with the learned potential PET-MAD (101 atoms): 2,016 s on 16 vCPUs (AMD EPYC).", "rev-vdW-DF2 search for a saddle and its ends in our DFT code, with the learned potential PET-MAD choosing the steps, 3 runs (101 atoms): 787 to 6,721 s each on 16 vCPUs (AMD EPYC, Intel Xeon).", "rev-vdW-DF2 relaxation of a slab in our DFT code (96 atoms): 55 s on 16 vCPUs (AMD EPYC).", "rev-vdW-DF2 single point on a slab in our DFT code, with a search for lower electronic states, 3 runs (96 to 101 atoms): 29 to 739 s each on 16 vCPUs (AMD EPYC, Intel Xeon).", "r²SCAN+rVV10 single point on a slab in our DFT code, with a search for lower electronic states, 2 runs (96 to 101 atoms): 116 to 148 s each on 16 vCPUs (AMD EPYC).", "optB88-vdW single point on a slab in our DFT code, with a search for lower electronic states, 2 runs (96 to 101 atoms): 31 to 60 s each on 16 vCPUs (AMD EPYC, Intel Xeon).", "RPBE single point on a slab in our DFT code, with a search for lower electronic states, 2 runs (96 to 101 atoms): 21 to 42 s each on 16 vCPUs (AMD EPYC, Intel Xeon).", "searches for saddles and their ends with a learned potential, and not DFT (101 atoms): 7 s on one shared H100.", "rev-vdW-DF2 relaxation of a held top in our DFT code, with the learned potential PET-MAD choosing the steps, 2 runs (101 atoms): 97 to 222 s each on 16 vCPUs (AMD EPYC, Intel Xeon).", "rev-vdW-DF2 force constants of an adsorbate by finite differences in our DFT code (101 atoms): 610 s on 16 vCPUs (AMD EPYC)."]}